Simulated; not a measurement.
{"property": "adsorption energy", "adsorbate": "SiMe3(NMe2)", "adsorbate_name": "(dimethylamino)trimethylsilane", "adsorbate_formula": "C5H15NSi", "surface": "bare rutile GeO₂(110)", "series": ["Adsorption of SiMe3(NMe2) on the bare (110) faces of rutile oxides, changing the metal"], "definition": "The energy of the slab with one adsorbate, less those of the relaxed clean slab and the free adsorbate, so that a negative one means binding. It has no zero-point, thermal or spin–orbit term.", "method": "Plane-wave PAW DFT, with a dipole correction and Gaussian smearing of 0.01 eV, extrapolated to none. r²SCAN+rVV10 relaxed the slabs at a cutoff of 570 eV with the Γ point. rev-vdW-DF2, RPBE-D3, HSE06-D3 and ωB97M-V are self-consistent single points on those structures, at 510 eV (570 for ωB97M-V). D3 is the dftd3 library's, with zero damping for RPBE and Becke–Johnson damping for HSE06. The free adsorbate is in a box, at Γ, relaxed from a conformer that the learned potential OrbMol chose. The DFT code's cutoffs are the middle of a smooth edge, and its single points have its search for lower electronic states. The slab's runs have no spin, and that with the adsorbate was tested for a magnetic state.", "slab": "The slab was cut from the bulk crystal, with 4 trilayers, of which the lowest 2 are held. Its back is bare and relaxed. Its cell has 96 O and 48 Ge, and one adsorbate on one side, which is 0.93 per nm².", "search": "The learned potential PET-MAD with D3 and another learned potential proposed poses from 240 starts and 48 further moves. DFT took a few steps in 10 trials, and went on to relax 4. The search was for the whole molecule, and didn't look for its reactions, whose products may lie much lower. Starts were put in contact, so a barrier may lie between the gas and a structure here.", "known_errors": "Against 25 measured energies of small molecules on bare MgO, TiO₂ and ZnO, r²SCAN+rVV10 passed our check. It missed them by 0.12 eV on average (20% of their mean), always binding too strongly, and changes between like cases by 0.08 eV (23%). The other methods' errors in the energies were 9% in rev-vdW-DF2, 17% in RPBE-D3, 24% in HSE06-D3 and 19% in ωB97M-V. None of those adsorbates had Si, so this case counts as unchecked. In 76 adsorptions of molecules on silicon and, less often, its oxide and nitride, mostly weak ones, the mean differences from our values corrected to CCSD(T) were 8% (0.05 eV) for r²SCAN+rVV10, 10% for rev-vdW-DF2, 12% for ωB97M-V, 15% for RPBE-D3 and 17% for HSE06-D3. In 70 random cases, two searches that were at least as thorough as this one differed by over 0.05 eV in five (by up to 1.2 eV, or about 50%), and in a sixth only one of them found a minimum with the molecule whole. So a lower structure is missed in a few per cent or more. In 25 cases, 1.3 to 2 times the area moved the energy by 0.02 eV on average (1%), and 0.19 at most. In 27 cases on nine crystalline faces, a slab half as thick again moved it by 0.01 eV on average (1%) and 0.08 at most, but on rutile TiO₂(110) the thickness moved it by up to 0.3 eV (12%).", "notes": ["Binding on this face changes with the number of layers. On the bare slab, split water is bound about 0.1 eV (7%) more weakly than with five or six."], "adsorption_energy_eV": {"r²SCAN+rVV10": -1.31, "rev-vdW-DF2": -1.07, "RPBE-D3": -0.93, "HSE06-D3": -1.26, "ωB97M-V": -1.43}, "agreement": "The 5 functionals agree on the sign. They span 0.50 eV, or 38% of r²SCAN+rVV10's value.", "lower_product_from_another_start": {"about": "So in r²SCAN+rVV10 the whole adsorbate is at best metastable. The barrier to this wasn't calculated and may be high, and other products may lie lower.", "binding": "It is split into C3H9Si (bonded to the surface's O) and C2H6N (bonded to the surface's Ge). Within the adsorbate 1 Si–N bond opened. Within the slab 1 Ge–O bond opened.", "energy_from_the_same_zero_eV": {"r²SCAN+rVV10": -2.25, "rev-vdW-DF2": -1.98, "RPBE-D3": -1.82, "HSE06-D3": -2.27, "ωB97M-V": -2.44}}, "log10_of_the_desorption_rate_per_s": {"about": "Only an estimate, which takes the binding energy for the barrier. Its prefactor of 1e16 per second is assumed, and could be off by two or three powers of ten. Each 0.1 eV of error in the energy is about another, and r²SCAN+rVV10 mostly binds too strongly, so the true rate is probably higher, and may lie outside the range. A reaction may come first.", "150 °C": {"r²SCAN+rVV10": 0, "range_over_the_functionals": [-1, 5]}, "300 °C": {"r²SCAN+rVV10": 4, "range_over_the_functionals": [3, 8]}}, "in_r²SCAN+rVV10": {"geometry": {"about": "A bond here is a distance within 0.4 Å of the sum of two covalent radii, or 0.3 Å with H.", "binding": "Its N is bonded to 1 Ge of the surface.", "bonds_to_the_surface": {"adsorbate N (which had bonds to 2 C and 1 Si) to surface Ge (which had bonds to 5 O)": {"ang": [2.25], "bond_index_ICOBI": [0.48]}}, "height_of_its_lowest_N_over_the_outermost_O_ang": 1.26, "its_most_changed_bonds_free_and_adsorbed_ang": {"Si–N": [[1.735, 1.881]], "C–N": [[1.449, 1.5], [1.449, 1.495]], "Si–C": [[1.869, 1.851], [1.869, 1.854], [1.877, 1.873]]}, "angles_free_and_adsorbed_deg": {"at its bonded N": [[111.6, 120.0, 120.1], [104.0, 104.5, 105.9]]}, "largest_move_in_the_slab_but_for_H_ang": {"Ge": 0.47}, "shortest_distance_to_its_periodic_images_ang": 5.48}, "parts_of_the_energy_eV": {"straining_the_slab": 1.36, "straining_the_adsorbate": 0.63, "between_its_periodic_images_without_the_slab": -0.01, "joining_the_two_in_those_shapes": -3.29}, "rVV10's_term_within_the_whole_eV": -0.68, "bader_charges_e": {"net_on_the_adsorbate's_atoms": 0.27, "at_its_closest_bonds_before_and_after": {"adsorbate N (which had bonds to 2 C and 1 Si)": [-1.51, -1.4], "surface Ge (which had bonds to 5 O)": [2.53, 2.44]}}, "dipole_of_the_free_adsorbate_debye": 0.21, "shift_of_the_vacuum_level_on_adsorption_eV": -1.73, "other_relaxed_structures": [{"binding": "Its H is near enough to the surface's Ge for a long or partial bond.", "closest_bonds": ["adsorbate H (which had bonds to 1 C) to surface Ge (which had bonds to 5 O), 1.86 Å"], "energy_from_the_same_zero_eV": -1.14}], "structure": {"about": "In Å, from the slab's nearest atom, with z along the outward normal.", "cell_ang": [[10.619, 0.0, 0.0], [3.333, 10.083, 0.0], [0.0, 0.0, 33.0]], "adsorbate": ["Si -2.49 1.26 2.35", "C -4.13 0.82 1.61", "H -4.01 -0.02 0.92", "H -4.78 0.44 2.41", "H -4.66 1.67 1.17", "C -1.42 -0.20 2.72", "H -2.05 -0.89 3.29", "H -0.57 0.08 3.34", "H -1.06 -0.73 1.85", "C -2.83 2.05 4.02", "H -1.94 2.43 4.52", "H -3.23 1.24 4.65", "H -3.58 2.84 3.99", "C -2.11 3.86 1.81", "N -1.62 2.54 1.28", "C -0.18 2.50 1.68", "H -3.19 3.95 1.71", "H -1.65 4.68 1.26", "H -1.82 3.95 2.85", "H 0.29 1.58 1.37", "H -0.12 2.60 2.77", "H 0.35 3.36 1.26"], "nearest_atoms_of_the_slab": ["O 0.00 0.00 0.00", "O -3.70 5.11 -0.01", "Ge -1.80 2.51 -0.96", "O -4.64 -0.95 -1.16", "O -1.31 4.32 -1.07", "O -2.33 -1.69 0.03", "O -1.35 6.74 0.04", "O -5.98 3.38 0.04", "O 2.33 1.65 0.03", "Ge -4.15 0.85 -1.41", "O 0.06 2.42 -1.15", "O -3.68 2.61 -1.04", "O -2.32 0.71 -1.08", "Ge 1.17 0.83 -1.09", "O -5.99 0.93 -1.12", "Ge -2.49 5.90 -1.08", "Ge 0.50 4.20 -1.44", "Ge -1.17 -0.85 -1.08", "O 2.34 4.10 -1.13", "Ge -3.50 -2.53 -1.04", "Ge -4.82 4.20 -1.07", "Ge -7.13 2.52 -1.03", "Ge -6.47 -0.83 -1.45", "O -0.02 -2.43 -1.12", "O 0.99 5.98 -1.12"]}}, "orbital_levels_from_the_vacuum_eV": {"about": "A thin slab's edges differ from a thick crystal's, and may be those of either face. An empty level within 1.2 eV of the vacuum is left out.", "r²SCAN+rVV10": {"clean_slab_over_the_whole_zone": {"highest_filled": -8.26, "lowest_empty": -5.97}, "free_adsorbate": {"highest_filled": -4.97}, "with_the_adsorbate_on_the_mesh": {"highest_filled": -6.56, "lowest_empty": -4.22, "shares_of_those_on_the_adsorbate": [0.0, 0.02]}}, "HSE06": {"clean_slab_over_the_whole_zone": {"highest_filled": -9.12, "lowest_empty": -5.63}, "free_adsorbate": {"highest_filled": -5.67}, "with_the_adsorbate_on_the_mesh": {"highest_filled": -7.45, "lowest_empty": -3.9, "shares_of_those_on_the_adsorbate": [0.0, 0.01]}}}, "runs_below": "They are those on the slab with its adsorbate, and any that ran out of memory. The references' had like inputs, and are left out with their warnings. The first steps were stopped after six on purpose, which the DFT code can call a failure.", "run_times": ["relaxations with a learned potential, and not DFT (166 atoms): 39 s on one shared H100.", "search for poses with the learned potential PET-MAD-S 1.6.0 and D3 (166 atoms): 2,016 s on 16 vCPUs (AMD EPYC).", "r²SCAN+rVV10 first steps from several poses in the DFT code, 3 runs (166 atoms): 400 to 626 s each on 8 vCPUs (AMD EPYC, Intel Xeon).", "r²SCAN+rVV10 relaxation, 3 runs (166 atoms): 347 to 666 s each on 8 vCPUs (Intel Xeon).", "r²SCAN+rVV10 single point, 3 runs (166 atoms): 134 to 306 s each on 8 vCPUs (AMD EPYC, Intel Xeon).", "rev-vdW-DF2 and RPBE single points, 2 runs (166 atoms): 58 to 81 s each on 8 vCPUs (AMD EPYC, Intel Xeon).", "HSE06 single point, 2 runs (166 atoms): 488 to 682 s each on 8 vCPUs (AMD EPYC, Intel Xeon).", "run in the DFT code that needed more memory, 2 runs: 568 to 747 s each on 8 vCPUs (AMD EPYC).", "ωB97M-V single point, 2 runs (166 atoms): 867 to 1,676 s each on 16 vCPUs (AMD EPYC, Intel Xeon)."]}